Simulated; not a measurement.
{"series": "On bare amorphous HfO₂, one Hf atom takes 3 of an anionic ligand", "what_changes": "the ligand", "about": "These values are gathered from the members' own records, and the series may have further members that aren't given here. A pair of members is compared in the methods that have both. The methods disagree on it if two put it in opposite orders, each by more than any stated margin, and it's otherwise too close to tell if one is within that margin. Signs are counted likewise. A percentage is null where the mean size is within the margin. Agreement between methods doesn't show that they're right.", "quantities": [{"quantity": "the energy to take up the last ligand from its acid, in eV", "methods_and_checks": ["A model of a step in thermal atomic layer etching. Materials and reagents are varied systematically, so this pair needn't be a known or workable etch. Each value is the energy of its equation's right side less the left, so a large positive one is a very unfavourable step. What isn't in square brackets is a gas. Each gas is the one written molecule, though some would condense or form dimers, as those of Al and Ga do strongly. Plane-wave PAW DFT, with no zero-point terms. Learned potentials proposed the structures, r²SCAN+rVV10 converged them, and any other method is a single point on those. RPBE has no dispersion term, so can put a state that dispersion binds, as it does a large adsorbed molecule, far too high. This sort missed our check against whether acetylacetone etches oxide powders continuously, a little or not at all, which tests only an order. Over 9 cases, the energy of an atom's whole removal from one flat face in r²SCAN+rVV10 put 7 of 20 like pairs (35%) in the measured order, where the mark was 75% and chance gives 50%. So these energies alone don't tell which oxides an acid etches. No other acid was tested. Split afterwards, 4 of 6 pairs of one valence were right, but only 3 of the other 14. The likely reason is that these energies lack the entropy of the gas that is used up, and so favour a metal that takes more ligands. With two or more ligands on the atom, one search alone can miss a far lower form. "], "members": [{"member": "CF₃COO", "note": "[Hf with 2 CF₃COO, 2 H] + CF₃COOH → [Hf with 3 CF₃COO, 3 H]. With 3 CF₃COO, a ligand is mainly bonded to a neighbouring Hf atom. By a learned potential, the surface with 3 CF₃COO on its Hf atom and 3 H on its O atoms is metastable by about 0.7 eV. Its own record lists a doubt.", "r²SCAN+rVV10": -1.4, "HSE06-D3(BJ)": -1.23, "rev-vdW-DF2": -1.11, "RPBE": -0.06, "ωB97M-V": -1.39}, {"member": "CH₃COO", "note": "[Hf with 2 CH₃COO, 2 H] + CH₃COOH → [Hf with 3 CH₃COO, 3 H]. With 3 CH₃COO, 1 of the surface's own O has changed site. That state's energy includes this, on which the methods can differ much. By a learned potential, the surface with 3 CH₃COO on its Hf atom and 3 H on its O atoms is metastable by about 0.4 eV. Its own record lists a doubt.", "r²SCAN+rVV10": -1.44, "HSE06-D3(BJ)": -1.27, "rev-vdW-DF2": -1.09, "ωB97M-V": -1.43}, {"member": "HCOO", "note": "[Hf with 2 HCOO, 2 H] + HCOOH → [Hf with 3 HCOO, 3 H]. With 3 HCOO, 1 of the surface's own O has changed site. That state's energy includes this, on which the methods can differ much. By a learned potential, the surface with 2 HCOO on its Hf atom and 2 H on its O atoms is metastable by about 0.5 eV. Its own record lists a doubt.", "r²SCAN+rVV10": -1.36, "HSE06-D3(BJ)": -1.22, "rev-vdW-DF2": -1.04, "RPBE": -0.02, "ωB97M-V": -1.33}, {"member": "Me₂amd", "note": "[Hf with 2 Me₂amd, 2 H] + H(Me₂amd) → [Hf with 3 Me₂amd, 3 H]. With 2 Me₂amd, 1 of the surface's own O has changed site. That state's energy includes this, on which the methods can differ much. With 3 Me₂amd, the Hf atom has moved 3.0 Å from its site, and is already partly removed. Me₂amd is N,N'-dimethylacetamidinate. By a learned potential, the surface with 2 Me₂amd on its Hf atom and 2 H on its O atoms is metastable by about 0.9 eV. Its own record lists a doubt.", "r²SCAN+rVV10": -1.03, "HSE06-D3(BJ)": -1.02, "rev-vdW-DF2": -0.98, "RPBE": -0.22, "ωB97M-V": -1.07}, {"member": "OCH₃", "note": "[Hf with 2 OCH₃, 2 H] + CH₃OH → [Hf with 3 OCH₃, 3 H]. With 2 OCH₃, 1 of the surface's own O has changed site. That state's energy includes this, on which the methods can differ much. With 3 OCH₃, 1 of the surface's own O has changed site. That state's energy includes this, on which the methods can differ much. Its own record lists a doubt.", "r²SCAN+rVV10": -0.99, "HSE06-D3(BJ)": -0.82, "rev-vdW-DF2": -0.73, "RPBE": 0.37, "ωB97M-V": -1.01}, {"member": "acac", "note": "[Hf with 2 acac, 2 H] + Hacac → [Hf with 3 acac, 3 H]. With 3 acac, the Hf atom has moved 2.8 Å from its site, and is already partly removed. With 3 acac, a ligand is mainly bonded to a neighbouring Hf atom. acac is acetylacetonate. By a learned potential, the surface with 2 acac on its Hf atom and 2 H on its O atoms is metastable by about 0.7 eV. Its own record lists a doubt.", "r²SCAN+rVV10": -1.24, "HSE06-D3(BJ)": -1.15, "rev-vdW-DF2": -1.15, "RPBE": -0.45, "ωB97M-V": -1.21}, {"member": "acnac", "note": "[Hf with 2 acnac, 2 H] + Hacnac → [Hf with 3 acnac, 3 H]. With 3 acnac, the Hf atom has moved 2.9 Å from its site, and is already partly removed. acnac is 4-iminopent-2-en-2-olate. By a learned potential, the surface with 2 acnac on its Hf atom and 2 H on its O atoms is metastable by about 0.6 eV. Its own record lists a doubt.", "r²SCAN+rVV10": -1.09, "HSE06-D3(BJ)": -1.02, "rev-vdW-DF2": -1.0, "RPBE": -0.26, "ωB97M-V": -0.96}, {"member": "hfac", "note": "[Hf with 2 hfac, 2 H] + Hhfac → [Hf with 3 hfac, 3 H]. With 3 hfac, the Hf atom has moved 3.0 Å from its site, and is already partly removed. hfac is hexafluoroacetylacetonate. By a learned potential, the surface with 2 hfac on its Hf atom and 2 H on its O atoms is metastable by about 0.9 eV. Its own record lists a doubt.", "r²SCAN+rVV10": -1.16, "HSE06-D3(BJ)": -0.88, "rev-vdW-DF2": -1.02, "RPBE": -0.3, "ωB97M-V": -1.1}, {"member": "tfac", "note": "[Hf with 2 tfac, 2 H] + Htfac → [Hf with 3 tfac, 3 H]. With 3 tfac, the Hf atom has moved 2.9 Å from its site, and is already partly removed. tfac is trifluoroacetylacetonate. By a learned potential, the surface with 3 tfac on its Hf atom and 3 H on its O atoms is metastable by about 0.7 eV. Its own record lists a doubt.", "r²SCAN+rVV10": -1.07, "HSE06-D3(BJ)": -1.06, "rev-vdW-DF2": -1.05, "RPBE": -0.59, "ωB97M-V": -1.04}]}]}